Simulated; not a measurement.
{"formula": "ScMgAl", "space_group": "P6_3/mmc", "property": "optical response and colour of a metal", "method": {"name": "r²SCAN", "program": "dft", "known_error": "In our tests on 21 metals, its reflectance near 633 nm missed the measured one by 4 percentage points in the median, but by 19 to 28 in copper, TiN and AuAl₂, and in an earlier test by 38 in VN."}, "notes": ["The spectrum is that of independent particles, without local fields or spin–orbit coupling. The free electrons' damping isn't calculated, but taken as 0.1 eV. The transitions between bands are smeared by 0.1 eV, and their lifetimes, which would smooth peaks and dips, are left out.", "A reflectance is a flat surface's at normal incidence, and the colour is that of its mirror reflection in daylight. They and ε are means over polarisations. The film is free-standing and has that mean ε, and the sunlight is AM1.5G. The sphere is far smaller than the wavelength, and a value for a range is a mean over photon energy.", "The lowest plasmon is taken as the first energy at which ε₁ rises through zero with an ε₂ under 2, or under 5 if that zero is sharp. The strongest peak of energy loss can lie far higher. Over 8 eV ε₁ often grazes zero, so the plasmon can be many eV wide, and another zero could have counted. Its energy hasn't been tested against measurement."], "structure": {"cell": {"a": 4.853, "c": 5.902}, "sites": [["Sc", "2c", "1/3", "2/3", 0.25], ["Mg", "2a", 0, 0, 0], ["Al", "2d", "1/3", "2/3", 0.75]], "relaxed_in": "r²SCAN", "starting_structure": "a calculated one from the Alexandria database"}, "values": {"unscreened_plasma_energy_of_free_electrons_eV": 3.09, "least_unscreened_plasma_energy_over_polarisations_eV": 2.89, "polarisation_of_plasmon_and_onset": "along c", "lowest_plasmon_eV": 13.51, "interband_onset_eV": null, "reflectance_percent": {"450 nm": 60, "550 nm": 56, "633 nm": 56, "650 nm": 56}, "permittivity_at_633_nm": {"ε1": 0.51, "ε2": 24}, "interband_ε2": {"0.5 eV": 36, "0.75 eV": 29, "1 eV": 27, "1.25 eV": 33, "1.5 eV": 29, "2 eV": 23, "3 eV": 13, "5 eV": 7.3}, "colour_CIELAB": {"L*": 79, "a*": 1, "b*": -3, "C*": 3}, "sunlight_absorbed_by_an_opaque_piece_percent": 43, "daylight_through_a_10_nm_film_percent": 20, "width_of_hyperbolic_range_eV": 0.0, "absorption_of_a_small_sphere_in_water_um2_per_um3": {"400 to 700 nm": 14, "700 to 1350 nm": 4.3}, "mean_interband_ε2_from_800_to_2500_nm": 30}, "ground_state": {"method": "r²SCAN", "program": "dft", "energy_above_hull_meV_per_atom": 34, "magnetic_order": "none"}, "notes_on_the_results": {"notes": ["The free electrons' plasma energy is 3.09 eV (2.9 across c and 3.5 along c). The plasmon is given for light polarised along c, where the crystal conducts best. That polarisation's ε₁ first rises through zero at 0.75 eV, but with an ε₂ of 22 that is too damped to count as a plasmon. The lowest zero that is sharp, or has little loss, is the plasmon at 13.51 eV.", "Up to 8 eV, the mean ε₂ of the transitions between bands has local peaks of 37 at 0.4 eV and 33 at 1.3 eV. For light polarised along c, the ε₂ of the transitions between bands is already over 1 at 0.3 eV, the lowest energy that is looked at, so no onset is given. A clear window, in which it stays under 1 just above the plasmon, is looked for only where the plasmon lies under 5 eV.", "At 633 nm, by axis, ε is −0.36 + 26i across c and 2.2 + 20i along c. Depending on the polarisation, it reflects 58% across c and 52% along c, a contrast of 6 points.", "The absorption of a small sphere of it in water has no strong, clear peak between 0.5 and 5 eV, but rises to 73 μm² per μm³ by 5 eV. The sphere's plasmon needs ε₁ near −3.5 and a small ε₂.", "From 1.94 eV to 2.59 eV, ε₁ is negative for one polarisation and positive for another, and that is the widest of several such stretches. But to count as hyperbolic it has to be larger in size than ε₂ in both, and no such range is 0.05 eV wide. Within that stretch it comes nearest at 2.48 eV, where ε is −3.3 + 20i across c and 1.8 + 19i along c."]}, "run_times": {"this_property": ["r²SCAN single point with independent-particle optics (6 atoms, 648 k-points, 71 bands, k·p interpolation between the k-points): 67 s on 4 vCPUs (Intel Xeon)."]}}